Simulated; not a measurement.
{"series": "H, at the vacancy that N267 leaves in a stack of Si₃N₄ on the polar faces of Al₀.₂₅Ga₀.₇₅N, and in stacks of the same bonding, by the channel's share of Al", "what_changes": "the channel's share of Al", "about": "These values are gathered from the members' own records, and the series may have further members that aren't given here. A pair of members is compared in the methods that have both. The methods disagree on it if two put it in opposite orders, each by more than any stated margin, and it's otherwise too close to tell if one is within that margin. Signs are counted likewise. A percentage is null where the mean size is within the margin. Agreement between methods doesn't show that they're right.", "quantities": [{"quantity": "the binding energy against the free atoms or radicals, in eV, with the Fermi level at mid-gap in the material that each member names", "methods_and_checks": [{"for": ["0%: a vacancy of N, with GaN"], "about": "Plane-wave PAW DFT, with waves that fade out about a cutoff of 510 eV and end at 561, the one k-point (¼, ¼, ¼) and 0.01 eV of Gaussian smearing. The meta-GGA r²SCAN and the screened hybrid HSE06 each relaxed all the atoms, at a fixed lattice. The learned potential PET-MAD proposed the forms. Each defect is in its lowest held charge, and a group such as OH is whole unless a note says otherwise. A layer's band edges are calculated apart, in the same functional on a k-mesh, and lined up by the potential at its inner atoms. They are the bulk material's, and lack a thin layer's confinement, though a monolayer's are those of the lone sheet. A crystal's have r²SCAN's shift from spin–orbit coupling, which nothing else has, and a glass's lie in the tails of its bands. Against 10 measured activation energies of H₂'s reaction with dangling bonds and of the H's loss, with zero-point terms, HSE06 was 0.35 eV off on average (16% of their size). That missed our marks, but beat predicting no change between like cases. The others' mean misses were: HISS 0.36 eV (17%), r²SCAN 0.39 eV (18%). At the Si and Ge of a channel, its barriers counted from H₂ in the gas were on average 0.33 eV too low (21%), and its energies to free an H atom 0.48 eV too high (18%). Some of the measured barriers count from H₂ dissolved in the oxide, which could move that first error by 0.1 eV (6%) either way. Those are all in Si, SiGe, SiC or SiO₂, and no other material's, passivant's or step's energy was checked. r²SCAN's anharmonic X–H stretches were on average 2.6% from 12 measured ones, some of them on free surfaces. That failed our check, as it did no better between like cases than predicting no change. Against 10 measured levels of dangling bonds at Si and SiC under SiO₂, HSE06 was 0.58 eV off on average (28% of the gap). That failed our check, as it did no better between like cases than predicting no change. On Si its +1/0 levels were on average 0.31 eV too low (28%), and its 0/−1 levels 0.13 eV too high (12%). On SiC those of a C adatom over a second-layer C, which may not be the measured centre, were 2.01 eV too high (62%). On the hollow site, which was tried afterwards, its +1/0 level was 0.43 eV too low (13%), and its 0/−1 level 0.92 eV too high (28%). Against 46 measured levels of main-group defects in bulk crystals, placed in the middle of such stacks' channels, HSE06 gave a value for 43, and was 0.13 eV off on average (7% of the gap). That missed our marks, but beat predicting no change between like cases. Against 24 measured levels of transition metals placed likewise, HSE06 was 0.18 eV off on average (13% of the gap). That passed our check. Against 9 measured levels in insulators, which are less surely assigned, HSE06 gave a value for 7, and was 0.54 eV off on average (8% of the insulator's calculated gap), mostly too low. That missed our marks, but beat predicting no change between like cases. Against 36 measured valence offsets at insulators, HSE06 was 0.73 eV off on average (36% of their size), mostly too low. That missed our marks, but beat predicting no change between like cases. HSE06's isotropic hyperfine couplings were a median of 22% from 9 measured ones. That missed our marks, but beat predicting no change between like cases. For Si₃N₄ on the polar faces of GaN, the HSE06 barrier for holes from amorphous Si₃N₄ into GaN, at its (0001) face, is 0.10 eV (23%) over the median of 4 laboratories' measurements, which span 1.6 eV. For Si₃N₄ on the polar faces of GaN, the HSE06 barrier for holes from GaN into amorphous Si₃N₄, at its (000-1) face, is 0.51 eV (11% of the latter layer's calculated gap) under the median of 2 laboratories' measurements. At the nitride's K centre (a dangling bond on Si with three N behind it), HSE06 had the neutral's spin on that Si, as measured, at 6 of 6 sites, and the measured negative U at 2 of 6 sites (with no value at 1). The mean of its two levels was 1.22 eV too low (27% of the gap). This is no independent check. "}, {"for": ["25%: a vacancy of N, with Al₀.₂₅Ga₀.₇₅N"], "about": "Plane-wave PAW DFT, with waves that fade out about a cutoff of 510 eV and end at 561, the one k-point (¼, ¼, ¼) and 0.01 eV of Gaussian smearing. The meta-GGA r²SCAN and the screened hybrid HSE06 each relaxed all the atoms, at a fixed lattice. The learned potential PET-MAD proposed the forms. Each defect is in its lowest held charge, and a group such as OH is whole unless a note says otherwise. A layer's band edges are calculated apart, in the same functional on a k-mesh, and lined up by the potential at its inner atoms. They are the bulk material's, and lack a thin layer's confinement, though a monolayer's are those of the lone sheet. A crystal's have r²SCAN's shift from spin–orbit coupling, which nothing else has, and a glass's lie in the tails of its bands. Against 10 measured activation energies of H₂'s reaction with dangling bonds and of the H's loss, with zero-point terms, HSE06 was 0.35 eV off on average (16% of their size). That missed our marks, but beat predicting no change between like cases. The others' mean misses were: HISS 0.36 eV (17%), r²SCAN 0.39 eV (18%). At the Si and Ge of a channel, its barriers counted from H₂ in the gas were on average 0.33 eV too low (21%), and its energies to free an H atom 0.48 eV too high (18%). Some of the measured barriers count from H₂ dissolved in the oxide, which could move that first error by 0.1 eV (6%) either way. Those are all in Si, SiGe, SiC or SiO₂, and no other material's, passivant's or step's energy was checked. r²SCAN's anharmonic X–H stretches were on average 2.6% from 12 measured ones, some of them on free surfaces. That failed our check, as it did no better between like cases than predicting no change. Against 10 measured levels of dangling bonds at Si and SiC under SiO₂, HSE06 was 0.58 eV off on average (28% of the gap). That failed our check, as it did no better between like cases than predicting no change. On Si its +1/0 levels were on average 0.31 eV too low (28%), and its 0/−1 levels 0.13 eV too high (12%). On SiC those of a C adatom over a second-layer C, which may not be the measured centre, were 2.01 eV too high (62%). On the hollow site, which was tried afterwards, its +1/0 level was 0.43 eV too low (13%), and its 0/−1 level 0.92 eV too high (28%). Against 46 measured levels of main-group defects in bulk crystals, placed in the middle of such stacks' channels, HSE06 gave a value for 43, and was 0.13 eV off on average (7% of the gap). That missed our marks, but beat predicting no change between like cases. Against 24 measured levels of transition metals placed likewise, HSE06 was 0.18 eV off on average (13% of the gap). That passed our check. Against 9 measured levels in insulators, which are less surely assigned, HSE06 gave a value for 7, and was 0.54 eV off on average (8% of the insulator's calculated gap), mostly too low. That missed our marks, but beat predicting no change between like cases. Against 36 measured valence offsets at insulators, HSE06 was 0.73 eV off on average (36% of their size), mostly too low. That missed our marks, but beat predicting no change between like cases. HSE06's isotropic hyperfine couplings were a median of 22% from 9 measured ones. That missed our marks, but beat predicting no change between like cases. For Si₃N₄ on the polar faces of Al₀.₂₅Ga₀.₇₅N, the HSE06 barrier for holes from Al₀.₂₅Ga₀.₇₅N into amorphous Si₃N₄, at its (0001) face, is 0.83 eV (19% of the latter layer's calculated gap) under one laboratory's measurement. For Si₃N₄ on the polar faces of Al₀.₂₅Ga₀.₇₅N, the HSE06 barrier for electrons from Al₀.₂₅Ga₀.₇₅N into amorphous Si₃N₄, at its (0001) face, is 0.70 eV (94%) over one laboratory's measurement. At the nitride's K centre (a dangling bond on Si with three N behind it), HSE06 had the neutral's spin on that Si, as measured, at 6 of 6 sites, and the measured negative U at 2 of 6 sites (with no value at 1). The mean of its two levels was 1.22 eV too low (27% of the gap). This is no independent check. "}], "members": [{"member": "0%: a vacancy of N, with GaN", "note": "At mid-gap HSE06 has the charge +1 when bare, and +2 with the passivant. In HSE06's charge +2 the passivant has left the vacancy's neighbours, and bonds only to N284. That charge's energies and levels are those of the open vacancy with the passivant beside it. In HSE06's charge +1 the passivant has left the vacancy's neighbours, and bonds only to N284. That charge's energies and levels are those of the open vacancy with the passivant beside it. In HSE06's charge 0 the passivant has left the vacancy's neighbours, and bonds only to N284. That charge's energies and levels are those of the open vacancy with the passivant beside it. Bare: In HSE06 these atoms have left their sites in the clean stack, by up to 2.0 Å: in charge +3, +2, +1 and −1, Si213; in charge 0, Si205 and Si213. The energies and levels of such a charge include that rearrangement. Bare: In HSE06's charge +3 the defect's rebonding has left Si227 short of a bond, about 4 Å away and 4.2 Å into the amorphous Si₃N₄ from interface 2, the N face, (000-1), of GaN under Si₃N₄. A carrier on such an atom counts as staying at the defect, but the place given and the model of the images don't follow it there. With the passivant: In HSE06 these atoms have left their sites in the clean stack, by up to 1.9 Å: in charge +2, Si213; in charge +1 and 0, Si205 and Si213. The energies and levels of such a charge include that rearrangement. With the passivant: In HSE06's charge +2, +1 and 0 the stack has rebonded well beyond the defect, and an atom over 5 Å away has moved by over 1 Å. Its energy and levels include that rearrangement. With the passivant: In HSE06's charge +2, +1 and 0 the defect's rebonding has left Si213 short of a bond, about 4 Å away and 4.4 Å into the amorphous Si₃N₄ from interface 1, the Ga face, (0001), of GaN under Si₃N₄. In charge +1 an unpaired electron is centred there. A carrier on such an atom counts as staying at the defect, but the place given and the model of the images don't follow it there. "}, {"member": "25%: a vacancy of N, with Al₀.₂₅Ga₀.₇₅N", "note": "At mid-gap HSE06 has the charge +1 when bare, and +2 with the passivant. In HSE06's charge +2 the passivant has left the vacancy's neighbours, and bonds only to N284. That charge's energies and levels are those of the open vacancy with the passivant beside it. In HSE06's charge +1 the passivant has left the vacancy's neighbours, and bonds only to N284. That charge's energies and levels are those of the open vacancy with the passivant beside it. Bare: In HSE06 these atoms have left their sites in the clean stack, by up to 2.3 Å: in charge +3, +2, +1 and −1, Si213; in charge 0, Si205 and Si213. The energies and levels of such a charge include that rearrangement. Bare: In HSE06's charge +3 the defect's rebonding has left Si227 short of a bond, about 4 Å away and 4.2 Å into the amorphous Si₃N₄ from interface 2, the N face, (000-1), of Al₀.₂₅Ga₀.₇₅N under Si₃N₄. A carrier on such an atom counts as staying at the defect, but the place given and the model of the images don't follow it there. With the passivant: In HSE06 these atoms have left their sites in the clean stack, by up to 2.1 Å: in charge +2 and 0, Si213; in charge +1, Si205 and Si213. The energies and levels of such a charge include that rearrangement. With the passivant: In HSE06's charge +2, +1 and 0 the stack has rebonded well beyond the defect, and an atom over 5 Å away has moved by over 1 Å. Its energy and levels include that rearrangement. With the passivant: In HSE06's charge +2 and +1 the defect's rebonding has left Si213 short of a bond, about 4 Å away and 4.4 Å into the amorphous Si₃N₄ from interface 1, the metal face, (0001), of Al₀.₂₅Ga₀.₇₅N under Si₃N₄. In charge +1 an unpaired electron is centred there. A carrier on such an atom counts as staying at the defect, but the place given and the model of the images don't follow it there. "}]}, {"quantity": "the energy that passivation takes up, in eV, with atoms exchanged with their elements and the Fermi level at mid-gap in the material that each member names", "methods_and_checks": [{"for": ["0%: a vacancy of N, with GaN"], "about": "Plane-wave PAW DFT, with waves that fade out about a cutoff of 510 eV and end at 561, the one k-point (¼, ¼, ¼) and 0.01 eV of Gaussian smearing. The meta-GGA r²SCAN and the screened hybrid HSE06 each relaxed all the atoms, at a fixed lattice. The learned potential PET-MAD proposed the forms. Each defect is in its lowest held charge, and a group such as OH is whole unless a note says otherwise. A layer's band edges are calculated apart, in the same functional on a k-mesh, and lined up by the potential at its inner atoms. They are the bulk material's, and lack a thin layer's confinement, though a monolayer's are those of the lone sheet. A crystal's have r²SCAN's shift from spin–orbit coupling, which nothing else has, and a glass's lie in the tails of its bands. Against 10 measured activation energies of H₂'s reaction with dangling bonds and of the H's loss, with zero-point terms, HSE06 was 0.35 eV off on average (16% of their size). That missed our marks, but beat predicting no change between like cases. The others' mean misses were: HISS 0.36 eV (17%), r²SCAN 0.39 eV (18%). At the Si and Ge of a channel, its barriers counted from H₂ in the gas were on average 0.33 eV too low (21%), and its energies to free an H atom 0.48 eV too high (18%). Some of the measured barriers count from H₂ dissolved in the oxide, which could move that first error by 0.1 eV (6%) either way. Those are all in Si, SiGe, SiC or SiO₂, and no other material's, passivant's or step's energy was checked. r²SCAN's anharmonic X–H stretches were on average 2.6% from 12 measured ones, some of them on free surfaces. That failed our check, as it did no better between like cases than predicting no change. Against 10 measured levels of dangling bonds at Si and SiC under SiO₂, HSE06 was 0.58 eV off on average (28% of the gap). That failed our check, as it did no better between like cases than predicting no change. On Si its +1/0 levels were on average 0.31 eV too low (28%), and its 0/−1 levels 0.13 eV too high (12%). On SiC those of a C adatom over a second-layer C, which may not be the measured centre, were 2.01 eV too high (62%). On the hollow site, which was tried afterwards, its +1/0 level was 0.43 eV too low (13%), and its 0/−1 level 0.92 eV too high (28%). Against 46 measured levels of main-group defects in bulk crystals, placed in the middle of such stacks' channels, HSE06 gave a value for 43, and was 0.13 eV off on average (7% of the gap). That missed our marks, but beat predicting no change between like cases. Against 24 measured levels of transition metals placed likewise, HSE06 was 0.18 eV off on average (13% of the gap). That passed our check. Against 9 measured levels in insulators, which are less surely assigned, HSE06 gave a value for 7, and was 0.54 eV off on average (8% of the insulator's calculated gap), mostly too low. That missed our marks, but beat predicting no change between like cases. Against 36 measured valence offsets at insulators, HSE06 was 0.73 eV off on average (36% of their size), mostly too low. That missed our marks, but beat predicting no change between like cases. HSE06's isotropic hyperfine couplings were a median of 22% from 9 measured ones. That missed our marks, but beat predicting no change between like cases. For Si₃N₄ on the polar faces of GaN, the HSE06 barrier for holes from amorphous Si₃N₄ into GaN, at its (0001) face, is 0.10 eV (23%) over the median of 4 laboratories' measurements, which span 1.6 eV. For Si₃N₄ on the polar faces of GaN, the HSE06 barrier for holes from GaN into amorphous Si₃N₄, at its (000-1) face, is 0.51 eV (11% of the latter layer's calculated gap) under the median of 2 laboratories' measurements. At the nitride's K centre (a dangling bond on Si with three N behind it), HSE06 had the neutral's spin on that Si, as measured, at 6 of 6 sites, and the measured negative U at 2 of 6 sites (with no value at 1). The mean of its two levels was 1.22 eV too low (27% of the gap). This is no independent check. "}, {"for": ["25%: a vacancy of N, with Al₀.₂₅Ga₀.₇₅N"], "about": "Plane-wave PAW DFT, with waves that fade out about a cutoff of 510 eV and end at 561, the one k-point (¼, ¼, ¼) and 0.01 eV of Gaussian smearing. The meta-GGA r²SCAN and the screened hybrid HSE06 each relaxed all the atoms, at a fixed lattice. The learned potential PET-MAD proposed the forms. Each defect is in its lowest held charge, and a group such as OH is whole unless a note says otherwise. A layer's band edges are calculated apart, in the same functional on a k-mesh, and lined up by the potential at its inner atoms. They are the bulk material's, and lack a thin layer's confinement, though a monolayer's are those of the lone sheet. A crystal's have r²SCAN's shift from spin–orbit coupling, which nothing else has, and a glass's lie in the tails of its bands. Against 10 measured activation energies of H₂'s reaction with dangling bonds and of the H's loss, with zero-point terms, HSE06 was 0.35 eV off on average (16% of their size). That missed our marks, but beat predicting no change between like cases. The others' mean misses were: HISS 0.36 eV (17%), r²SCAN 0.39 eV (18%). At the Si and Ge of a channel, its barriers counted from H₂ in the gas were on average 0.33 eV too low (21%), and its energies to free an H atom 0.48 eV too high (18%). Some of the measured barriers count from H₂ dissolved in the oxide, which could move that first error by 0.1 eV (6%) either way. Those are all in Si, SiGe, SiC or SiO₂, and no other material's, passivant's or step's energy was checked. r²SCAN's anharmonic X–H stretches were on average 2.6% from 12 measured ones, some of them on free surfaces. That failed our check, as it did no better between like cases than predicting no change. Against 10 measured levels of dangling bonds at Si and SiC under SiO₂, HSE06 was 0.58 eV off on average (28% of the gap). That failed our check, as it did no better between like cases than predicting no change. On Si its +1/0 levels were on average 0.31 eV too low (28%), and its 0/−1 levels 0.13 eV too high (12%). On SiC those of a C adatom over a second-layer C, which may not be the measured centre, were 2.01 eV too high (62%). On the hollow site, which was tried afterwards, its +1/0 level was 0.43 eV too low (13%), and its 0/−1 level 0.92 eV too high (28%). Against 46 measured levels of main-group defects in bulk crystals, placed in the middle of such stacks' channels, HSE06 gave a value for 43, and was 0.13 eV off on average (7% of the gap). That missed our marks, but beat predicting no change between like cases. Against 24 measured levels of transition metals placed likewise, HSE06 was 0.18 eV off on average (13% of the gap). That passed our check. Against 9 measured levels in insulators, which are less surely assigned, HSE06 gave a value for 7, and was 0.54 eV off on average (8% of the insulator's calculated gap), mostly too low. That missed our marks, but beat predicting no change between like cases. Against 36 measured valence offsets at insulators, HSE06 was 0.73 eV off on average (36% of their size), mostly too low. That missed our marks, but beat predicting no change between like cases. HSE06's isotropic hyperfine couplings were a median of 22% from 9 measured ones. That missed our marks, but beat predicting no change between like cases. For Si₃N₄ on the polar faces of Al₀.₂₅Ga₀.₇₅N, the HSE06 barrier for holes from Al₀.₂₅Ga₀.₇₅N into amorphous Si₃N₄, at its (0001) face, is 0.83 eV (19% of the latter layer's calculated gap) under one laboratory's measurement. For Si₃N₄ on the polar faces of Al₀.₂₅Ga₀.₇₅N, the HSE06 barrier for electrons from Al₀.₂₅Ga₀.₇₅N into amorphous Si₃N₄, at its (0001) face, is 0.70 eV (94%) over one laboratory's measurement. At the nitride's K centre (a dangling bond on Si with three N behind it), HSE06 had the neutral's spin on that Si, as measured, at 6 of 6 sites, and the measured negative U at 2 of 6 sites (with no value at 1). The mean of its two levels was 1.22 eV too low (27% of the gap). This is no independent check. "}], "members": [{"member": "0%: a vacancy of N, with GaN", "note": "At mid-gap HSE06 has the charge +1 when bare, and +2 with the passivant. In HSE06's charge +2 the passivant has left the vacancy's neighbours, and bonds only to N284. That charge's energies and levels are those of the open vacancy with the passivant beside it. In HSE06's charge +1 the passivant has left the vacancy's neighbours, and bonds only to N284. That charge's energies and levels are those of the open vacancy with the passivant beside it. In HSE06's charge 0 the passivant has left the vacancy's neighbours, and bonds only to N284. That charge's energies and levels are those of the open vacancy with the passivant beside it. Bare: In HSE06 these atoms have left their sites in the clean stack, by up to 2.0 Å: in charge +3, +2, +1 and −1, Si213; in charge 0, Si205 and Si213. The energies and levels of such a charge include that rearrangement. Bare: In HSE06's charge +3 the defect's rebonding has left Si227 short of a bond, about 4 Å away and 4.2 Å into the amorphous Si₃N₄ from interface 2, the N face, (000-1), of GaN under Si₃N₄. A carrier on such an atom counts as staying at the defect, but the place given and the model of the images don't follow it there. With the passivant: In HSE06 these atoms have left their sites in the clean stack, by up to 1.9 Å: in charge +2, Si213; in charge +1 and 0, Si205 and Si213. The energies and levels of such a charge include that rearrangement. With the passivant: In HSE06's charge +2, +1 and 0 the stack has rebonded well beyond the defect, and an atom over 5 Å away has moved by over 1 Å. Its energy and levels include that rearrangement. With the passivant: In HSE06's charge +2, +1 and 0 the defect's rebonding has left Si213 short of a bond, about 4 Å away and 4.4 Å into the amorphous Si₃N₄ from interface 1, the Ga face, (0001), of GaN under Si₃N₄. In charge +1 an unpaired electron is centred there. A carrier on such an atom counts as staying at the defect, but the place given and the model of the images don't follow it there. "}, {"member": "25%: a vacancy of N, with Al₀.₂₅Ga₀.₇₅N", "note": "At mid-gap HSE06 has the charge +1 when bare, and +2 with the passivant. In HSE06's charge +2 the passivant has left the vacancy's neighbours, and bonds only to N284. That charge's energies and levels are those of the open vacancy with the passivant beside it. In HSE06's charge +1 the passivant has left the vacancy's neighbours, and bonds only to N284. That charge's energies and levels are those of the open vacancy with the passivant beside it. Bare: In HSE06 these atoms have left their sites in the clean stack, by up to 2.3 Å: in charge +3, +2, +1 and −1, Si213; in charge 0, Si205 and Si213. The energies and levels of such a charge include that rearrangement. Bare: In HSE06's charge +3 the defect's rebonding has left Si227 short of a bond, about 4 Å away and 4.2 Å into the amorphous Si₃N₄ from interface 2, the N face, (000-1), of Al₀.₂₅Ga₀.₇₅N under Si₃N₄. A carrier on such an atom counts as staying at the defect, but the place given and the model of the images don't follow it there. With the passivant: In HSE06 these atoms have left their sites in the clean stack, by up to 2.1 Å: in charge +2 and 0, Si213; in charge +1, Si205 and Si213. The energies and levels of such a charge include that rearrangement. With the passivant: In HSE06's charge +2, +1 and 0 the stack has rebonded well beyond the defect, and an atom over 5 Å away has moved by over 1 Å. Its energy and levels include that rearrangement. With the passivant: In HSE06's charge +2 and +1 the defect's rebonding has left Si213 short of a bond, about 4 Å away and 4.4 Å into the amorphous Si₃N₄ from interface 1, the metal face, (0001), of Al₀.₂₅Ga₀.₇₅N under Si₃N₄. In charge +1 an unpaired electron is centred there. A carrier on such an atom counts as staying at the defect, but the place given and the model of the images don't follow it there. "}]}, {"quantity": "the level +2/+1 with the passivant, in eV over the valence edge of the material that each member names", "methods_and_checks": [{"for": ["0%: a vacancy of N, with GaN"], "about": "Plane-wave PAW DFT, with waves that fade out about a cutoff of 510 eV and end at 561, the one k-point (¼, ¼, ¼) and 0.01 eV of Gaussian smearing. The meta-GGA r²SCAN and the screened hybrid HSE06 each relaxed all the atoms, at a fixed lattice. The learned potential PET-MAD proposed the forms. Each defect is in its lowest held charge, and a group such as OH is whole unless a note says otherwise. A layer's band edges are calculated apart, in the same functional on a k-mesh, and lined up by the potential at its inner atoms. They are the bulk material's, and lack a thin layer's confinement, though a monolayer's are those of the lone sheet. A crystal's have r²SCAN's shift from spin–orbit coupling, which nothing else has, and a glass's lie in the tails of its bands. Against 10 measured activation energies of H₂'s reaction with dangling bonds and of the H's loss, with zero-point terms, HSE06 was 0.35 eV off on average (16% of their size). That missed our marks, but beat predicting no change between like cases. The others' mean misses were: HISS 0.36 eV (17%), r²SCAN 0.39 eV (18%). At the Si and Ge of a channel, its barriers counted from H₂ in the gas were on average 0.33 eV too low (21%), and its energies to free an H atom 0.48 eV too high (18%). Some of the measured barriers count from H₂ dissolved in the oxide, which could move that first error by 0.1 eV (6%) either way. Those are all in Si, SiGe, SiC or SiO₂, and no other material's, passivant's or step's energy was checked. r²SCAN's anharmonic X–H stretches were on average 2.6% from 12 measured ones, some of them on free surfaces. That failed our check, as it did no better between like cases than predicting no change. Against 10 measured levels of dangling bonds at Si and SiC under SiO₂, HSE06 was 0.58 eV off on average (28% of the gap). That failed our check, as it did no better between like cases than predicting no change. On Si its +1/0 levels were on average 0.31 eV too low (28%), and its 0/−1 levels 0.13 eV too high (12%). On SiC those of a C adatom over a second-layer C, which may not be the measured centre, were 2.01 eV too high (62%). On the hollow site, which was tried afterwards, its +1/0 level was 0.43 eV too low (13%), and its 0/−1 level 0.92 eV too high (28%). Against 46 measured levels of main-group defects in bulk crystals, placed in the middle of such stacks' channels, HSE06 gave a value for 43, and was 0.13 eV off on average (7% of the gap). That missed our marks, but beat predicting no change between like cases. Against 24 measured levels of transition metals placed likewise, HSE06 was 0.18 eV off on average (13% of the gap). That passed our check. Against 9 measured levels in insulators, which are less surely assigned, HSE06 gave a value for 7, and was 0.54 eV off on average (8% of the insulator's calculated gap), mostly too low. That missed our marks, but beat predicting no change between like cases. Against 36 measured valence offsets at insulators, HSE06 was 0.73 eV off on average (36% of their size), mostly too low. That missed our marks, but beat predicting no change between like cases. HSE06's isotropic hyperfine couplings were a median of 22% from 9 measured ones. That missed our marks, but beat predicting no change between like cases. For Si₃N₄ on the polar faces of GaN, the HSE06 barrier for holes from amorphous Si₃N₄ into GaN, at its (0001) face, is 0.10 eV (23%) over the median of 4 laboratories' measurements, which span 1.6 eV. For Si₃N₄ on the polar faces of GaN, the HSE06 barrier for holes from GaN into amorphous Si₃N₄, at its (000-1) face, is 0.51 eV (11% of the latter layer's calculated gap) under the median of 2 laboratories' measurements. At the nitride's K centre (a dangling bond on Si with three N behind it), HSE06 had the neutral's spin on that Si, as measured, at 6 of 6 sites, and the measured negative U at 2 of 6 sites (with no value at 1). The mean of its two levels was 1.22 eV too low (27% of the gap). This is no independent check. "}, {"for": ["25%: a vacancy of N, with Al₀.₂₅Ga₀.₇₅N"], "about": "Plane-wave PAW DFT, with waves that fade out about a cutoff of 510 eV and end at 561, the one k-point (¼, ¼, ¼) and 0.01 eV of Gaussian smearing. The meta-GGA r²SCAN and the screened hybrid HSE06 each relaxed all the atoms, at a fixed lattice. The learned potential PET-MAD proposed the forms. Each defect is in its lowest held charge, and a group such as OH is whole unless a note says otherwise. A layer's band edges are calculated apart, in the same functional on a k-mesh, and lined up by the potential at its inner atoms. They are the bulk material's, and lack a thin layer's confinement, though a monolayer's are those of the lone sheet. A crystal's have r²SCAN's shift from spin–orbit coupling, which nothing else has, and a glass's lie in the tails of its bands. Against 10 measured activation energies of H₂'s reaction with dangling bonds and of the H's loss, with zero-point terms, HSE06 was 0.35 eV off on average (16% of their size). That missed our marks, but beat predicting no change between like cases. The others' mean misses were: HISS 0.36 eV (17%), r²SCAN 0.39 eV (18%). At the Si and Ge of a channel, its barriers counted from H₂ in the gas were on average 0.33 eV too low (21%), and its energies to free an H atom 0.48 eV too high (18%). Some of the measured barriers count from H₂ dissolved in the oxide, which could move that first error by 0.1 eV (6%) either way. Those are all in Si, SiGe, SiC or SiO₂, and no other material's, passivant's or step's energy was checked. r²SCAN's anharmonic X–H stretches were on average 2.6% from 12 measured ones, some of them on free surfaces. That failed our check, as it did no better between like cases than predicting no change. Against 10 measured levels of dangling bonds at Si and SiC under SiO₂, HSE06 was 0.58 eV off on average (28% of the gap). That failed our check, as it did no better between like cases than predicting no change. On Si its +1/0 levels were on average 0.31 eV too low (28%), and its 0/−1 levels 0.13 eV too high (12%). On SiC those of a C adatom over a second-layer C, which may not be the measured centre, were 2.01 eV too high (62%). On the hollow site, which was tried afterwards, its +1/0 level was 0.43 eV too low (13%), and its 0/−1 level 0.92 eV too high (28%). Against 46 measured levels of main-group defects in bulk crystals, placed in the middle of such stacks' channels, HSE06 gave a value for 43, and was 0.13 eV off on average (7% of the gap). That missed our marks, but beat predicting no change between like cases. Against 24 measured levels of transition metals placed likewise, HSE06 was 0.18 eV off on average (13% of the gap). That passed our check. Against 9 measured levels in insulators, which are less surely assigned, HSE06 gave a value for 7, and was 0.54 eV off on average (8% of the insulator's calculated gap), mostly too low. That missed our marks, but beat predicting no change between like cases. Against 36 measured valence offsets at insulators, HSE06 was 0.73 eV off on average (36% of their size), mostly too low. That missed our marks, but beat predicting no change between like cases. HSE06's isotropic hyperfine couplings were a median of 22% from 9 measured ones. That missed our marks, but beat predicting no change between like cases. For Si₃N₄ on the polar faces of Al₀.₂₅Ga₀.₇₅N, the HSE06 barrier for holes from Al₀.₂₅Ga₀.₇₅N into amorphous Si₃N₄, at its (0001) face, is 0.83 eV (19% of the latter layer's calculated gap) under one laboratory's measurement. For Si₃N₄ on the polar faces of Al₀.₂₅Ga₀.₇₅N, the HSE06 barrier for electrons from Al₀.₂₅Ga₀.₇₅N into amorphous Si₃N₄, at its (0001) face, is 0.70 eV (94%) over one laboratory's measurement. At the nitride's K centre (a dangling bond on Si with three N behind it), HSE06 had the neutral's spin on that Si, as measured, at 6 of 6 sites, and the measured negative U at 2 of 6 sites (with no value at 1). The mean of its two levels was 1.22 eV too low (27% of the gap). This is no independent check. "}], "members": [{"member": "0%: a vacancy of N, with GaN", "note": "In HSE06's charge +2 the passivant has left the vacancy's neighbours, and bonds only to N284. That charge's energies and levels are those of the open vacancy with the passivant beside it. In HSE06's charge +1 the passivant has left the vacancy's neighbours, and bonds only to N284. That charge's energies and levels are those of the open vacancy with the passivant beside it. In HSE06's charge 0 the passivant has left the vacancy's neighbours, and bonds only to N284. That charge's energies and levels are those of the open vacancy with the passivant beside it. Bare: In HSE06 these atoms have left their sites in the clean stack, by up to 2.0 Å: in charge +3, +2, +1 and −1, Si213; in charge 0, Si205 and Si213. The energies and levels of such a charge include that rearrangement. Bare: In HSE06's charge +3 the defect's rebonding has left Si227 short of a bond, about 4 Å away and 4.2 Å into the amorphous Si₃N₄ from interface 2, the N face, (000-1), of GaN under Si₃N₄. A carrier on such an atom counts as staying at the defect, but the place given and the model of the images don't follow it there. With the passivant: In HSE06 these atoms have left their sites in the clean stack, by up to 1.9 Å: in charge +2, Si213; in charge +1 and 0, Si205 and Si213. The energies and levels of such a charge include that rearrangement. With the passivant: In HSE06's charge +2, +1 and 0 the stack has rebonded well beyond the defect, and an atom over 5 Å away has moved by over 1 Å. Its energy and levels include that rearrangement. With the passivant: In HSE06's charge +2, +1 and 0 the defect's rebonding has left Si213 short of a bond, about 4 Å away and 4.4 Å into the amorphous Si₃N₄ from interface 1, the Ga face, (0001), of GaN under Si₃N₄. In charge +1 an unpaired electron is centred there. A carrier on such an atom counts as staying at the defect, but the place given and the model of the images don't follow it there. "}, {"member": "25%: a vacancy of N, with Al₀.₂₅Ga₀.₇₅N", "note": "In HSE06's charge +2 the passivant has left the vacancy's neighbours, and bonds only to N284. That charge's energies and levels are those of the open vacancy with the passivant beside it. In HSE06's charge +1 the passivant has left the vacancy's neighbours, and bonds only to N284. That charge's energies and levels are those of the open vacancy with the passivant beside it. Bare: In HSE06 these atoms have left their sites in the clean stack, by up to 2.3 Å: in charge +3, +2, +1 and −1, Si213; in charge 0, Si205 and Si213. The energies and levels of such a charge include that rearrangement. Bare: In HSE06's charge +3 the defect's rebonding has left Si227 short of a bond, about 4 Å away and 4.2 Å into the amorphous Si₃N₄ from interface 2, the N face, (000-1), of Al₀.₂₅Ga₀.₇₅N under Si₃N₄. A carrier on such an atom counts as staying at the defect, but the place given and the model of the images don't follow it there. With the passivant: In HSE06 these atoms have left their sites in the clean stack, by up to 2.1 Å: in charge +2 and 0, Si213; in charge +1, Si205 and Si213. The energies and levels of such a charge include that rearrangement. With the passivant: In HSE06's charge +2, +1 and 0 the stack has rebonded well beyond the defect, and an atom over 5 Å away has moved by over 1 Å. Its energy and levels include that rearrangement. With the passivant: In HSE06's charge +2 and +1 the defect's rebonding has left Si213 short of a bond, about 4 Å away and 4.4 Å into the amorphous Si₃N₄ from interface 1, the metal face, (0001), of Al₀.₂₅Ga₀.₇₅N under Si₃N₄. In charge +1 an unpaired electron is centred there. A carrier on such an atom counts as staying at the defect, but the place given and the model of the images don't follow it there. ", "HSE06": 2.22, "HISS": 2.6, "TASK": 1.83, "r²SCAN": 1.64}]}, {"quantity": "the level +1/0 with the passivant, in eV over the valence edge of the material that each member names", "methods_and_checks": [{"for": ["0%: a vacancy of N, with GaN"], "about": "Plane-wave PAW DFT, with waves that fade out about a cutoff of 510 eV and end at 561, the one k-point (¼, ¼, ¼) and 0.01 eV of Gaussian smearing. The meta-GGA r²SCAN and the screened hybrid HSE06 each relaxed all the atoms, at a fixed lattice. The learned potential PET-MAD proposed the forms. Each defect is in its lowest held charge, and a group such as OH is whole unless a note says otherwise. A layer's band edges are calculated apart, in the same functional on a k-mesh, and lined up by the potential at its inner atoms. They are the bulk material's, and lack a thin layer's confinement, though a monolayer's are those of the lone sheet. A crystal's have r²SCAN's shift from spin–orbit coupling, which nothing else has, and a glass's lie in the tails of its bands. Against 10 measured activation energies of H₂'s reaction with dangling bonds and of the H's loss, with zero-point terms, HSE06 was 0.35 eV off on average (16% of their size). That missed our marks, but beat predicting no change between like cases. The others' mean misses were: HISS 0.36 eV (17%), r²SCAN 0.39 eV (18%). At the Si and Ge of a channel, its barriers counted from H₂ in the gas were on average 0.33 eV too low (21%), and its energies to free an H atom 0.48 eV too high (18%). Some of the measured barriers count from H₂ dissolved in the oxide, which could move that first error by 0.1 eV (6%) either way. Those are all in Si, SiGe, SiC or SiO₂, and no other material's, passivant's or step's energy was checked. r²SCAN's anharmonic X–H stretches were on average 2.6% from 12 measured ones, some of them on free surfaces. That failed our check, as it did no better between like cases than predicting no change. Against 10 measured levels of dangling bonds at Si and SiC under SiO₂, HSE06 was 0.58 eV off on average (28% of the gap). That failed our check, as it did no better between like cases than predicting no change. On Si its +1/0 levels were on average 0.31 eV too low (28%), and its 0/−1 levels 0.13 eV too high (12%). On SiC those of a C adatom over a second-layer C, which may not be the measured centre, were 2.01 eV too high (62%). On the hollow site, which was tried afterwards, its +1/0 level was 0.43 eV too low (13%), and its 0/−1 level 0.92 eV too high (28%). Against 46 measured levels of main-group defects in bulk crystals, placed in the middle of such stacks' channels, HSE06 gave a value for 43, and was 0.13 eV off on average (7% of the gap). That missed our marks, but beat predicting no change between like cases. Against 24 measured levels of transition metals placed likewise, HSE06 was 0.18 eV off on average (13% of the gap). That passed our check. Against 9 measured levels in insulators, which are less surely assigned, HSE06 gave a value for 7, and was 0.54 eV off on average (8% of the insulator's calculated gap), mostly too low. That missed our marks, but beat predicting no change between like cases. Against 36 measured valence offsets at insulators, HSE06 was 0.73 eV off on average (36% of their size), mostly too low. That missed our marks, but beat predicting no change between like cases. HSE06's isotropic hyperfine couplings were a median of 22% from 9 measured ones. That missed our marks, but beat predicting no change between like cases. For Si₃N₄ on the polar faces of GaN, the HSE06 barrier for holes from amorphous Si₃N₄ into GaN, at its (0001) face, is 0.10 eV (23%) over the median of 4 laboratories' measurements, which span 1.6 eV. For Si₃N₄ on the polar faces of GaN, the HSE06 barrier for holes from GaN into amorphous Si₃N₄, at its (000-1) face, is 0.51 eV (11% of the latter layer's calculated gap) under the median of 2 laboratories' measurements. At the nitride's K centre (a dangling bond on Si with three N behind it), HSE06 had the neutral's spin on that Si, as measured, at 6 of 6 sites, and the measured negative U at 2 of 6 sites (with no value at 1). The mean of its two levels was 1.22 eV too low (27% of the gap). This is no independent check. "}, {"for": ["25%: a vacancy of N, with Al₀.₂₅Ga₀.₇₅N"], "about": "Plane-wave PAW DFT, with waves that fade out about a cutoff of 510 eV and end at 561, the one k-point (¼, ¼, ¼) and 0.01 eV of Gaussian smearing. The meta-GGA r²SCAN and the screened hybrid HSE06 each relaxed all the atoms, at a fixed lattice. The learned potential PET-MAD proposed the forms. Each defect is in its lowest held charge, and a group such as OH is whole unless a note says otherwise. A layer's band edges are calculated apart, in the same functional on a k-mesh, and lined up by the potential at its inner atoms. They are the bulk material's, and lack a thin layer's confinement, though a monolayer's are those of the lone sheet. A crystal's have r²SCAN's shift from spin–orbit coupling, which nothing else has, and a glass's lie in the tails of its bands. Against 10 measured activation energies of H₂'s reaction with dangling bonds and of the H's loss, with zero-point terms, HSE06 was 0.35 eV off on average (16% of their size). That missed our marks, but beat predicting no change between like cases. The others' mean misses were: HISS 0.36 eV (17%), r²SCAN 0.39 eV (18%). At the Si and Ge of a channel, its barriers counted from H₂ in the gas were on average 0.33 eV too low (21%), and its energies to free an H atom 0.48 eV too high (18%). Some of the measured barriers count from H₂ dissolved in the oxide, which could move that first error by 0.1 eV (6%) either way. Those are all in Si, SiGe, SiC or SiO₂, and no other material's, passivant's or step's energy was checked. r²SCAN's anharmonic X–H stretches were on average 2.6% from 12 measured ones, some of them on free surfaces. That failed our check, as it did no better between like cases than predicting no change. Against 10 measured levels of dangling bonds at Si and SiC under SiO₂, HSE06 was 0.58 eV off on average (28% of the gap). That failed our check, as it did no better between like cases than predicting no change. On Si its +1/0 levels were on average 0.31 eV too low (28%), and its 0/−1 levels 0.13 eV too high (12%). On SiC those of a C adatom over a second-layer C, which may not be the measured centre, were 2.01 eV too high (62%). On the hollow site, which was tried afterwards, its +1/0 level was 0.43 eV too low (13%), and its 0/−1 level 0.92 eV too high (28%). Against 46 measured levels of main-group defects in bulk crystals, placed in the middle of such stacks' channels, HSE06 gave a value for 43, and was 0.13 eV off on average (7% of the gap). That missed our marks, but beat predicting no change between like cases. Against 24 measured levels of transition metals placed likewise, HSE06 was 0.18 eV off on average (13% of the gap). That passed our check. Against 9 measured levels in insulators, which are less surely assigned, HSE06 gave a value for 7, and was 0.54 eV off on average (8% of the insulator's calculated gap), mostly too low. That missed our marks, but beat predicting no change between like cases. Against 36 measured valence offsets at insulators, HSE06 was 0.73 eV off on average (36% of their size), mostly too low. That missed our marks, but beat predicting no change between like cases. HSE06's isotropic hyperfine couplings were a median of 22% from 9 measured ones. That missed our marks, but beat predicting no change between like cases. For Si₃N₄ on the polar faces of Al₀.₂₅Ga₀.₇₅N, the HSE06 barrier for holes from Al₀.₂₅Ga₀.₇₅N into amorphous Si₃N₄, at its (0001) face, is 0.83 eV (19% of the latter layer's calculated gap) under one laboratory's measurement. For Si₃N₄ on the polar faces of Al₀.₂₅Ga₀.₇₅N, the HSE06 barrier for electrons from Al₀.₂₅Ga₀.₇₅N into amorphous Si₃N₄, at its (0001) face, is 0.70 eV (94%) over one laboratory's measurement. At the nitride's K centre (a dangling bond on Si with three N behind it), HSE06 had the neutral's spin on that Si, as measured, at 6 of 6 sites, and the measured negative U at 2 of 6 sites (with no value at 1). The mean of its two levels was 1.22 eV too low (27% of the gap). This is no independent check. "}], "members": [{"member": "0%: a vacancy of N, with GaN", "note": "In HSE06's charge +2 the passivant has left the vacancy's neighbours, and bonds only to N284. That charge's energies and levels are those of the open vacancy with the passivant beside it. In HSE06's charge +1 the passivant has left the vacancy's neighbours, and bonds only to N284. That charge's energies and levels are those of the open vacancy with the passivant beside it. In HSE06's charge 0 the passivant has left the vacancy's neighbours, and bonds only to N284. That charge's energies and levels are those of the open vacancy with the passivant beside it. Bare: In HSE06 these atoms have left their sites in the clean stack, by up to 2.0 Å: in charge +3, +2, +1 and −1, Si213; in charge 0, Si205 and Si213. The energies and levels of such a charge include that rearrangement. Bare: In HSE06's charge +3 the defect's rebonding has left Si227 short of a bond, about 4 Å away and 4.2 Å into the amorphous Si₃N₄ from interface 2, the N face, (000-1), of GaN under Si₃N₄. A carrier on such an atom counts as staying at the defect, but the place given and the model of the images don't follow it there. With the passivant: In HSE06 these atoms have left their sites in the clean stack, by up to 1.9 Å: in charge +2, Si213; in charge +1 and 0, Si205 and Si213. The energies and levels of such a charge include that rearrangement. With the passivant: In HSE06's charge +2, +1 and 0 the stack has rebonded well beyond the defect, and an atom over 5 Å away has moved by over 1 Å. Its energy and levels include that rearrangement. With the passivant: In HSE06's charge +2, +1 and 0 the defect's rebonding has left Si213 short of a bond, about 4 Å away and 4.4 Å into the amorphous Si₃N₄ from interface 1, the Ga face, (0001), of GaN under Si₃N₄. In charge +1 an unpaired electron is centred there. A carrier on such an atom counts as staying at the defect, but the place given and the model of the images don't follow it there. "}, {"member": "25%: a vacancy of N, with Al₀.₂₅Ga₀.₇₅N", "note": "In HSE06's charge +2 the passivant has left the vacancy's neighbours, and bonds only to N284. That charge's energies and levels are those of the open vacancy with the passivant beside it. In HSE06's charge +1 the passivant has left the vacancy's neighbours, and bonds only to N284. That charge's energies and levels are those of the open vacancy with the passivant beside it. Bare: In HSE06 these atoms have left their sites in the clean stack, by up to 2.3 Å: in charge +3, +2, +1 and −1, Si213; in charge 0, Si205 and Si213. The energies and levels of such a charge include that rearrangement. Bare: In HSE06's charge +3 the defect's rebonding has left Si227 short of a bond, about 4 Å away and 4.2 Å into the amorphous Si₃N₄ from interface 2, the N face, (000-1), of Al₀.₂₅Ga₀.₇₅N under Si₃N₄. A carrier on such an atom counts as staying at the defect, but the place given and the model of the images don't follow it there. With the passivant: In HSE06 these atoms have left their sites in the clean stack, by up to 2.1 Å: in charge +2 and 0, Si213; in charge +1, Si205 and Si213. The energies and levels of such a charge include that rearrangement. With the passivant: In HSE06's charge +2, +1 and 0 the stack has rebonded well beyond the defect, and an atom over 5 Å away has moved by over 1 Å. Its energy and levels include that rearrangement. With the passivant: In HSE06's charge +2 and +1 the defect's rebonding has left Si213 short of a bond, about 4 Å away and 4.4 Å into the amorphous Si₃N₄ from interface 1, the metal face, (0001), of Al₀.₂₅Ga₀.₇₅N under Si₃N₄. In charge +1 an unpaired electron is centred there. A carrier on such an atom counts as staying at the defect, but the place given and the model of the images don't follow it there. "}]}]}